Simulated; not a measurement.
{"material": "amorphous Ta₈₄Ba₁₆ oxide", "family": "optical oxide films and glasses", "design": {"base": "Ta", "second": "Ba", "second_percent": 16, "third": null, "third_percent": 0, "fourth": null, "fourth_percent": 0}, "nominal_atomic_percent": {"Ba": 4.91, "O": 69.33, "Ta": 25.77}, "method": "One cell of this glass, which learned potentials quenched from the melt and DFT then relaxed. One cell's values scatter about the glass's. Springs kept the hot anions from pairing. So fast a quench leaves more disorder than a real glass has, and the composition may really crystallise or unmix. VASP then calculated the cells in r²SCAN+rVV10 at one k-point, without spin. A cell counts as relaxed if no force is over 0.15 eV/Å. A learned potential proposes how the ions follow a strain or a field, and directions in which it slides are pinned. That can leave one cell's modulus a fifth too high. The moduli are Voigt's averages, an upper bound. Neighbours are counted within 1.32 times the cation's usual distance to its three nearest anions, and their means are over the cations. The mean bond length averages each kind of bond's median. The formation energy is from the elements' crystals and molecules, whose runs had their own cutoff and k-meshes, with no correction. The electrons' responses are plain r²SCAN's. The spectrum is of independent electrons on a finer mesh, with the empty bands raised by HSE06's shift. Tauc's line is fitted where α is 30,000 to 200,000 per cm, and no gap is given where it ends well below the cells' lowest transitions. The index is at 633 nm, from ε∞ in a finite field, with that spectrum's dispersion.", "check_against_measurements": {"summary": "Against measurements on dense films and bulk glasses of oxides and oxynitrides, this method's mean error, and its root-mean-square error in a change, were: density 1% low and 5% (45 cases); Young's modulus 18% low and 21% (29 cases); index 1% high and 3% (34 cases); dielectric constant κ 3% low and 37% (76 cases); Tauc gap 13% low and 23% (31 cases, and 1 with no value). Over amorphous materials of all sorts, they were 1% high and 2% for 50 bond lengths, and 1% high and 13% for 53 coordination numbers. No formation energy or thermal conductivity was compared.", "properties": {"density": {"bar": "met", "least_change_taken_as_resolved": "12%"}, "Young's modulus": {"bar": "missed, with an error in a change of 21% (23% among films), against a bar of 11% and 64% for predicting no change", "least_change_taken_as_resolved": "26%"}, "refractive index": {"bar": "missed, with an error in a change of 4.1% among films, against a bar of 3.5% and 19% for predicting no change", "least_change_taken_as_resolved": "7%"}, "dielectric constant κ": {"bar": "missed, with an error in a change of 37% (45% among films), against a bar of 15% and 90% for predicting no change", "least_change_taken_as_resolved": "57%"}, "Tauc gap": {"bar": "missed, with an error in a change of 23%, against a bar of 9% and 39% for predicting no change", "least_change_taken_as_resolved": "26%"}, "mean bond length": {"bar": "missed, with an error in a change of 2.7% among films, against a bar of 2% and 22% for predicting no change", "least_change_taken_as_resolved": "4%"}, "mean coordination number": {"bar": "missed, with an error in a change of 13% (15% among films), against a bar of 10% and 69% for predicting no change", "least_change_taken_as_resolved": "17%"}}}, "atoms_in_the_cell": {"Ba": 5, "O": 70, "Ta": 26}, "density_g_per_cm3": 6.919, "youngs_modulus_gpa": 73.405, "mean_coordination": 5.935, "mean_bond_length_angstrom": 2.144, "formation_energy_ev_per_atom": -3.094, "bulk_modulus_gpa": 58.249, "shear_modulus_gpa": 28.452, "failures": [], "structure_from_the_learned_potential": {"cubic_cell_side_angstrom": 11.645, "positions_angstrom": {"Ba": [[7.794, 6.925, 10.603], [6.675, 1.625, 11.32], [2.382, 2.228, 2.942], [8.401, 5.875, 5.137], [10.429, 10.94, 9.195]], "O": [[5.07, 3.455, 10.03], [3.838, 9.647, 9.586], [0.621, 4.39, 2.211], [4.437, 10.049, 3.556], [2.784, 8.204, 4.428], [2.217, 6.562, 2.088], [10.249, 3.693, 0.409], [7.425, 0.688, 3.92], [10.239, 3.078, 8.155], [5.676, 6.881, 4.869], [7.964, 3.941, 11.408], [9.387, 8.407, 5.895], [10.491, 6.522, 3.632], [7.655, 3.233, 8.977], [10.592, 4.766, 5.781], [2.874, 11.523, 11.254], [7.634, 10.983, 0.058], [9.02, 10.794, 6.447], [3.035, 7.206, 10.947], [6.813, 9.275, 5.104], [2.491, 3.341, 0.306], [3.522, 5.813, 5.845], [0.411, 9.371, 3.997], [5.667, 5.79, 0.547], [5.48, 7.242, 9.638], [2.725, 1.736, 9.378], [11.549, 11.475, 11.564], [4.557, 7.46, 2.706], [9.558, 1.488, 10.652], [9.807, 11.407, 1.717], [8.641, 9.13, 8.696], [4.503, 5.212, 8.023], [9.734, 4.067, 3.173], [6.63, 4.898, 6.844], [9.063, 5.973, 1.312], [1.786, 11.375, 2.312], [7.261, 1.072, 6.67], [0.777, 5.808, 11.522], [9.593, 5.373, 9.668], [0.32, 2.057, 1.209], [8.824, 8.608, 0.742], [1.497, 11.008, 8.637], [1.18, 9.106, 11.12], [3.489, 11.542, 7.29], [0.054, 10.254, 6.431], [5.123, 0.424, 9.144], [5.026, 0.508, 5.26], [2.46, 4.619, 9.334], [8.68, 2.09, 1.598], [4.935, 1.134, 2.357], [7.036, 4.484, 2.681], [1.386, 5.684, 4.419], [4.184, 4.958, 3.146], [0.021, 3.391, 10.214], [2.181, 9.093, 1.711], [10.077, 11.483, 4.355], [11.414, 7.812, 1.272], [7.069, 7.423, 7.14], [0.438, 3.036, 4.636], [2.186, 6.99, 8.246], [7.105, 7.34, 2.758], [6.701, 10.125, 2.559], [6.369, 10.372, 7.407], [0.634, 1.394, 6.792], [4.38, 7.961, 7.352], [9.669, 2.221, 5.681], [9.438, 9.098, 3.235], [1.21, 4.181, 7.059], [2.21, 11.212, 4.945], [5.192, 2.389, 7.398]], "Ta": [[8.641, 0.744, 5.378], [2.219, 9.821, 3.581], [7.888, 9.157, 7.045], [3.004, 6.386, 3.822], [5.383, 6.559, 6.697], [9.595, 3.632, 9.981], [10.3, 1.348, 0.74], [3.834, 7.813, 9.302], [3.305, 11.455, 9.325], [5.634, 0.013, 3.555], [3.219, 3.267, 10.228], [8.36, 10.235, 1.51], [2.562, 5.377, 7.491], [5.916, 8.562, 3.664], [1.49, 11.436, 6.715], [10.409, 9.745, 4.928], [11.212, 3.163, 6.566], [5.708, 5.857, 2.293], [6.045, 3.749, 8.239], [5.525, 0.38, 7.152], [11.437, 4.659, 3.885], [8.576, 4.057, 1.603], [1.608, 7.438, 0.529], [9.874, 7.484, 2.147], [0.558, 3.979, 0.272], [1.486, 10.669, 0.517]]}}, "structure_relaxed_by_dft": {"cubic_cell_side_angstrom": 11.604, "positions_angstrom": {"Ba": [[7.877, 6.868, 10.54], [6.706, 1.616, 11.193], [2.362, 2.211, 3.006], [8.321, 5.78, 5.084], [10.356, 10.844, 9.177]], "O": [[5.04, 3.42, 10.003], [3.799, 9.595, 9.616], [0.652, 4.372, 2.242], [4.387, 10.062, 3.469], [2.833, 8.198, 4.413], [2.231, 6.557, 2.13], [10.245, 3.644, 0.434], [7.408, 0.688, 3.894], [10.211, 2.974, 8.146], [5.348, 6.921, 4.754], [8.008, 3.944, 11.327], [9.323, 8.344, 5.843], [10.452, 6.531, 3.662], [7.613, 3.305, 8.891], [10.53, 4.774, 5.775], [2.854, 11.519, 11.233], [7.733, 10.965, 0.008], [8.96, 10.728, 6.427], [3.084, 7.116, 10.944], [6.745, 9.208, 5.034], [2.512, 3.296, 0.363], [3.483, 5.718, 5.885], [0.397, 9.301, 3.975], [5.737, 5.683, 0.455], [5.577, 7.344, 9.66], [2.696, 1.715, 9.309], [11.472, 11.423, 11.51], [4.548, 7.448, 2.524], [9.513, 1.493, 10.601], [9.804, 11.384, 1.78], [8.563, 9.012, 8.64], [4.475, 5.31, 8.116], [9.734, 4.08, 3.149], [6.45, 4.855, 6.705], [9.068, 5.958, 1.303], [1.753, 11.343, 2.311], [7.229, 1.065, 6.669], [0.776, 5.778, 11.51], [9.698, 5.347, 9.592], [0.334, 2.021, 1.252], [8.836, 8.588, 0.726], [1.475, 10.944, 8.626], [1.194, 9.055, 11.085], [3.463, 11.488, 7.266], [0.048, 10.166, 6.431], [5.111, 0.398, 9.114], [4.997, 0.531, 5.22], [2.442, 4.606, 9.37], [8.628, 2.077, 1.59], [4.921, 1.191, 2.32], [7.04, 4.497, 2.697], [1.426, 5.712, 4.427], [4.204, 4.929, 3.097], [0.085, 3.325, 10.213], [2.195, 9.073, 1.699], [10.073, 11.456, 4.381], [11.417, 7.798, 1.313], [7.006, 7.346, 6.982], [0.448, 3.064, 4.664], [2.138, 7.015, 8.261], [7.074, 7.312, 2.74], [6.66, 10.126, 2.495], [6.312, 10.312, 7.342], [0.612, 1.378, 6.752], [4.349, 7.949, 7.358], [9.592, 2.26, 5.645], [9.378, 9.098, 3.22], [1.124, 4.209, 7.119], [2.187, 11.169, 4.928], [5.131, 2.39, 7.379]], "Ta": [[8.609, 0.747, 5.357], [2.194, 9.789, 3.559], [7.821, 9.099, 6.979], [3.092, 6.376, 3.845], [5.285, 6.533, 6.624], [9.624, 3.607, 9.942], [10.273, 1.336, 0.736], [3.886, 7.766, 9.312], [3.276, 11.401, 9.309], [5.605, 0.046, 3.509], [3.195, 3.215, 10.223], [8.364, 10.212, 1.514], [2.494, 5.381, 7.562], [5.832, 8.563, 3.571], [1.477, 11.376, 6.705], [10.371, 9.693, 4.934], [11.167, 3.146, 6.538], [5.702, 5.837, 2.203], [5.966, 3.776, 8.211], [5.485, 0.385, 7.125], [11.427, 4.722, 3.915], [8.571, 4.036, 1.605], [1.637, 7.388, 0.546], [9.849, 7.477, 2.146], [0.593, 3.943, 0.324], [1.468, 10.631, 0.518]]}}, "run_times": ["melt and quench on the learned potential PET-MAD-S 1.6 (with VASP's single points, to correct its pressure), 6 runs (101 atoms): 9,296 to 19,247 s each on 4 vCPUs (AMD EPYC).", "r²SCAN+rVV10 relaxation in VASP, 6 runs (101 atoms): 757 to 4,687 s each on 16 vCPUs (AMD EPYC, Intel Xeon).", "r²SCAN response to a field in VASP, 4 runs (101 atoms): 1,604 to 4,337 s each on 16 vCPUs (AMD EPYC).", "r²SCAN+rVV10 force constants in VASP, 4 runs (101 atoms): 538 to 1,718 s each on 16 vCPUs (AMD EPYC, Intel Xeon).", "r²SCAN+rVV10 elastic constants in VASP, 6 runs (101 atoms): 1,286 to 2,256 s each on 16 vCPUs (AMD EPYC, Intel Xeon).", "HSE06 levels in VASP, 4 runs (101 atoms): 260 to 504 s each on 16 vCPUs (AMD EPYC, Intel Xeon).", "r²SCAN optical spectrum in VASP, 4 runs (101 atoms): 824 to 1,520 s each on 16 vCPUs (AMD EPYC, Intel Xeon).", "r²SCAN response to a field in VASP (again, by damped steps, as the Born charges had missed their sum rule) (101 atoms): 3,526 s on 16 vCPUs (AMD EPYC)."]}